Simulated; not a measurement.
{"material": "Si₀.₈₄₃₇₅Ge₀.₁₅₆₂₅/Si₀.₅₉₃₇₅Ge₀.₄₀₆₂₅ on Si₀.₇₅Ge₀.₂₅(110)", "family": "junctions of silicon, germanium and tin", "design": {"substrate": "Si0.75Ge0.25", "face": "110", "first": "Si0.84375Ge0.15625", "second": "Si0.59375Ge0.40625"}, "junction": "Si₀.₈₄₃₇₅Ge₀.₁₅₆₂₅/Si₀.₅₉₃₇₅Ge₀.₄₀₆₂₅ on Si₀.₇₅Ge₀.₂₅(110)", "substrate": "Si0.75Ge0.25", "face": "110", "method": "VASP. Each layer is strained to the substrate's lattice and relaxed in r²SCAN+rVV10. Its band edges are HSE06's, plus the shift that spin–orbit coupling gives the valence edge in r²SCAN. A superlattice of the two, relaxed in r²SCAN, lines them up. An alloy's conduction edge is the centre of its lowest unfolded valley. Its valence edge comes from the centre of its cell's three top levels, split again by the standard three-band formula, with its parents' calculated splitting under this strain and the cell's own strength of spin–orbit coupling.", "check_against_measurements": {"summary": "Against 19 measured junctions on (001), the barrier for holes missed by 0.10 eV on average, which passed narrowly. Most were measured by only one laboratory each, 17 have pure silicon as one side, and only three differ in tin, by up to 10%. The four barriers for electrons all join silicon to alloys with at most 35% germanium, so those in germanium-rich or tin alloys are unchecked, as are junctions of germanium with its tin alloys, the (110) face and the gaps.", "properties": {"barrier for holes": {"bar": "met", "least_change_taken_as_resolved": "0.2 eV"}, "barrier for electrons": {"bar": "missed, with only four measured junctions against the six needed, though those were 0.05 eV off on average", "least_change_taken_as_resolved": "0.2 eV"}}}, "limits": "The atoms are at rest and the interfaces abrupt. Each layer is taken as coherent and uniform, whether or not it could be grown so. This method's gaps are mostly too small, by up to about 0.3 eV in cubic III–V compounds, 0.5 in cubic II–VI ones and 0.9 in ZnO, so it can close a narrow gap that is really open. Against the centre of the top levels in cells of 256 atoms, in r²SCAN without spin–orbit coupling, an alloy's valence edge was mostly within 0.04 eV, but up to 0.12 too low in alloys of very unlike anions, whose highest, partly localised level lay up to 0.18 above it. The small cell also mixes the valleys, so the conduction edge can lie 0.3 eV above the cell's lowest level, and is then uncertain by about 0.1.", "definition": "A barrier is the step in energy that a carrier meets in passing from the first layer into the second, as the mean of the superlattice's two interfaces. For electrons it is the second layer's conduction edge less the first's, and for holes the first layer's valence edge less the second's.", "barriers_eV": {"HSE06": {"electrons": 0.105, "holes": -0.209}, "HSE06 with spin–orbit coupling": {"electrons": 0.105, "holes": -0.236}}, "alignment_as_calculated": "of type II, with electrons in the first layer and holes in the second, whose edges lie 0.82 eV apart, though its smaller barrier is near enough to zero for the method's error to change the type", "first_layer": {"material": "Si0.84375Ge0.15625", "cell": "one special quasirandom structure of 32 atoms", "unstrained_a_by_Vegards_law_A": 5.466, "mean_strain_in_plane_percent": 0.37, "strain_along_growth_axis_percent": -0.31, "mean_tensile_stress_in_plane_GPa": 1.0, "mean_bond_lengths_A": {"Ge–Ge": 2.439, "Si–Ge": 2.393, "Si–Si": 2.36}, "band_gap_eV": {"HSE06": 1.072, "HSE06 with spin–orbit coupling": 1.053}, "HSE06_valleys_above_conduction_edge_eV": {"Δ": [0.0, 0.0, 0.02], "X": [0.1, 0.08, 0.1], "L": [0.82, 0.82, 0.9, 0.91], "Γ": [2.06]}, "splitting_of_top_two_valence_bands_from_its_parents_under_this_strain_eV": 0.035, "small_cells_own_highest_level_above_the_valence_edge_eV": 0.011, "structure_before_relaxing": {"cell_A": [[7.758, 0.0, 0.0], [0.0, 10.972, 0.0], [0.0, 0.0, 7.713]], "symbols": ["Si", "Si", "Si", "Si", "Ge", "Si", "Si", "Si", "Si", "Si", "Si", "Si", "Si", "Si", "Si", "Si", "Si", "Si", "Si", "Ge", "Si", "Ge", "Si", "Si", "Si", "Si", "Si", "Ge", "Si", "Si", "Si", "Ge"], "positions_A": [[0.0, 0.0, 0.964], [0.0, 1.372, 2.892], [1.94, 2.743, 2.892], [1.94, 4.114, 0.964], [0.0, 0.0, 4.821], [0.0, 1.372, 6.749], [1.94, 2.743, 6.749], [1.94, 4.114, 4.821], [0.0, 5.486, 0.964], [0.0, 6.858, 2.892], [1.94, 8.229, 2.892], [1.94, 9.6, 0.964], [0.0, 5.486, 4.821], [0.0, 6.858, 6.749], [1.94, 8.229, 6.749], [1.94, 9.6, 4.821], [3.879, 0.0, 0.964], [3.879, 1.372, 2.892], [5.819, 2.743, 2.892], [5.819, 4.114, 0.964], [3.879, 0.0, 4.821], [3.879, 1.372, 6.749], [5.819, 2.743, 6.749], [5.819, 4.114, 4.821], [3.879, 5.486, 0.964], [3.879, 6.858, 2.892], [5.819, 8.229, 2.892], [5.819, 9.6, 0.964], [3.879, 5.486, 4.821], [3.879, 6.858, 6.749], [5.819, 8.229, 6.749], [5.819, 9.6, 4.821]]}, "structure_after_relaxing": {"cell_A": [[7.758, 0.0, 0.0], [0.0, 10.972, 0.0], [0.0, 0.0, 7.706]], "symbols": ["Si", "Si", "Si", "Si", "Ge", "Si", "Si", "Si", "Si", "Si", "Si", "Si", "Si", "Si", "Si", "Si", "Si", "Si", "Si", "Ge", "Si", "Ge", "Si", "Si", "Si", "Si", "Si", "Ge", "Si", "Si", "Si", "Ge"], "positions_A": [[0.024, 0.018, 0.964], [0.009, 1.399, 2.869], [1.942, 2.756, 2.887], [1.939, 4.129, 0.967], [0.029, 0.013, 4.816], [0.01, 1.4, 6.764], [1.919, 2.777, 6.746], [1.936, 4.122, 4.813], [0.027, 5.504, 0.967], [0.011, 6.855, 2.894], [1.94, 8.223, 2.89], [1.937, 9.6, 0.967], [0.004, 5.483, 4.813], [0.011, 6.855, 6.739], [1.944, 8.228, 6.743], [1.96, 9.579, 4.813], [3.856, -0.003, 0.986], [3.868, 1.377, 2.892], [5.815, 2.725, 2.91], [5.819, 4.128, 0.967], [3.851, -0.009, 4.792], [3.869, 1.379, 6.74], [5.839, 2.746, 6.724], [5.823, 4.119, 4.813], [3.852, 5.498, 0.963], [3.869, 6.849, 2.89], [5.819, 8.176, 2.885], [5.822, 9.598, 0.967], [3.876, 5.477, 4.817], [3.869, 6.849, 6.743], [5.816, 8.182, 6.748], [5.797, 9.575, 4.813]]}}, "second_layer": {"material": "Si0.59375Ge0.40625", "cell": "one special quasirandom structure of 32 atoms", "unstrained_a_by_Vegards_law_A": 5.521, "mean_strain_in_plane_percent": -0.63, "strain_along_growth_axis_percent": 0.09, "mean_tensile_stress_in_plane_GPa": -1.0, "mean_bond_lengths_A": {"Ge–Ge": 2.424, "Si–Ge": 2.39, "Si–Si": 2.35}, "band_gap_eV": {"HSE06": 0.968, "HSE06 with spin–orbit coupling": 0.922}, "HSE06_valleys_above_conduction_edge_eV": {"Δ": [0.07, 0.07, 0.0], "X": [0.18, 0.16, 0.12], "L": [0.7, 0.68, 0.61, 0.59], "Γ": [1.85]}, "splitting_of_top_two_valence_bands_from_its_parents_under_this_strain_eV": 0.048, "small_cells_own_highest_level_above_the_valence_edge_eV": 0.001, "structure_before_relaxing": {"cell_A": [[7.758, 0.0, 0.0], [0.0, 10.972, 0.0], [0.0, 0.0, 7.838]], "symbols": ["Ge", "Si", "Si", "Si", "Ge", "Si", "Ge", "Si", "Ge", "Ge", "Si", "Si", "Si", "Ge", "Ge", "Ge", "Ge", "Si", "Si", "Si", "Si", "Si", "Si", "Ge", "Si", "Si", "Si", "Ge", "Si", "Ge", "Ge", "Si"], "positions_A": [[0.0, 0.0, 0.98], [0.0, 1.372, 2.939], [1.94, 2.743, 2.939], [1.94, 4.114, 0.98], [0.0, 0.0, 4.899], [0.0, 1.372, 6.858], [1.94, 2.743, 6.858], [1.94, 4.114, 4.899], [0.0, 5.486, 0.98], [0.0, 6.858, 2.939], [1.94, 8.229, 2.939], [1.94, 9.6, 0.98], [0.0, 5.486, 4.899], [0.0, 6.858, 6.858], [1.94, 8.229, 6.858], [1.94, 9.6, 4.899], [3.879, 0.0, 0.98], [3.879, 1.372, 2.939], [5.819, 2.743, 2.939], [5.819, 4.114, 0.98], [3.879, 0.0, 4.899], [3.879, 1.372, 6.858], [5.819, 2.743, 6.858], [5.819, 4.114, 4.899], [3.879, 5.486, 0.98], [3.879, 6.858, 2.939], [5.819, 8.229, 2.939], [5.819, 9.6, 0.98], [3.879, 5.486, 4.899], [3.879, 6.858, 6.858], [5.819, 8.229, 6.858], [5.819, 9.6, 4.899]]}, "structure_after_relaxing": {"cell_A": [[7.758, 0.0, 0.0], [0.0, 10.972, 0.0], [0.0, 0.0, 7.815]], "symbols": ["Ge", "Si", "Si", "Si", "Ge", "Si", "Ge", "Si", "Ge", "Ge", "Si", "Si", "Si", "Ge", "Ge", "Ge", "Ge", "Si", "Si", "Si", "Si", "Si", "Si", "Ge", "Si", "Si", "Si", "Ge", "Si", "Ge", "Ge", "Si"], "positions_A": [[0.026, 0.028, 0.992], [0.003, 1.424, 2.927], [1.948, 2.751, 2.941], [1.971, 4.096, 1.009], [-0.03, 0.035, 4.87], [-0.02, 1.393, 6.842], [1.951, 2.758, 6.827], [1.944, 4.123, 4.851], [-0.008, 5.435, 0.991], [0.0, 6.875, 2.957], [1.971, 8.228, 2.91], [1.945, 9.594, 1.007], [0.025, 5.46, 4.87], [0.004, 6.822, 6.812], [1.948, 8.249, 6.861], [1.973, 9.621, 4.854], [3.854, 0.034, 0.987], [3.878, 1.399, 2.954], [5.812, 2.73, 2.91], [5.786, 4.074, 0.986], [3.907, 0.039, 4.873], [3.9, 1.368, 6.814], [5.808, 2.735, 6.859], [5.816, 4.101, 4.877], [3.886, 5.457, 1.014], [3.878, 6.846, 2.928], [5.786, 8.221, 2.963], [5.815, 9.585, 1.01], [3.855, 5.479, 4.848], [3.874, 6.792, 6.842], [5.809, 8.241, 6.803], [5.786, 9.615, 4.85]]}}, "superlattice_before_relaxing": {"cell_A": [[7.758, 0.0, 0.0], [0.0, 10.972, 0.0], [0.0, 0.0, 31.043]], "symbols": ["Si", "Si", "Si", "Si", "Ge", "Si", "Si", "Si", "Si", "Si", "Si", "Si", "Si", "Si", "Si", "Si", "Si", "Si", "Si", "Ge", "Si", "Ge", "Si", "Si", "Si", "Si", "Si", "Ge", "Si", "Si", "Si", "Ge", "Si", "Si", "Si", "Si", "Ge", "Si", "Si", "Si", "Si", "Si", "Si", "Si", "Si", "Si", "Si", "Si", "Si", "Si", "Si", "Ge", "Si", "Ge", "Si", "Si", "Si", "Si", "Si", "Ge", "Si", "Si", "Si", "Ge", "Ge", "Si", "Si", "Si", "Ge", "Si", "Ge", "Si", "Ge", "Ge", "Si", "Si", "Si", "Ge", "Ge", "Ge", "Ge", "Si", "Si", "Si", "Si", "Si", "Si", "Ge", "Si", "Si", "Si", "Ge", "Si", "Ge", "Ge", "Si", "Ge", "Si", "Si", "Si", "Ge", "Si", "Ge", "Si", "Ge", "Ge", "Si", "Si", "Si", "Ge", "Ge", "Ge", "Ge", "Si", "Si", "Si", "Si", "Si", "Si", "Ge", "Si", "Si", "Si", "Ge", "Si", "Ge", "Ge", "Si"], "positions_A": [[0.024, 0.018, 0.964], [0.009, 1.399, 2.869], [1.942, 2.756, 2.887], [1.939, 4.129, 0.967], [0.029, 0.013, 4.816], [0.01, 1.4, 6.764], [1.919, 2.777, 6.746], [1.936, 4.122, 4.813], [0.027, 5.504, 0.967], [0.011, 6.855, 2.894], [1.94, 8.223, 2.89], [1.937, 9.6, 0.967], [0.004, 5.483, 4.813], [0.011, 6.855, 6.739], [1.944, 8.228, 6.743], [1.96, 9.579, 4.813], [3.856, 10.969, 0.986], [3.868, 1.377, 2.892], [5.815, 2.725, 2.91], [5.819, 4.128, 0.967], [3.851, 10.963, 4.792], [3.869, 1.379, 6.74], [5.839, 2.746, 6.724], [5.823, 4.119, 4.813], [3.852, 5.498, 0.963], [3.869, 6.849, 2.89], [5.819, 8.176, 2.885], [5.822, 9.598, 0.967], [3.876, 5.477, 4.817], [3.869, 6.849, 6.743], [5.816, 8.182, 6.748], [5.797, 9.575, 4.813], [0.024, 0.018, 8.67], [0.009, 1.399, 10.576], [1.942, 2.756, 10.593], [1.939, 4.129, 8.673], [0.029, 0.013, 12.523], [0.01, 1.4, 14.47], [1.919, 2.777, 14.453], [1.936, 4.122, 12.519], [0.027, 5.504, 8.673], [0.011, 6.855, 10.6], [1.94, 8.223, 10.596], [1.937, 9.6, 8.673], [0.004, 5.483, 12.519], [0.011, 6.855, 14.446], [1.944, 8.228, 14.449], [1.96, 9.579, 12.519], [3.856, 10.969, 8.693], [3.868, 1.377, 10.599], [5.815, 2.725, 10.616], [5.819, 4.128, 8.674], [3.851, 10.963, 12.499], [3.869, 1.379, 14.446], [5.839, 2.746, 14.43], [5.823, 4.119, 12.519], [3.852, 5.498, 8.669], [3.869, 6.849, 10.596], [5.819, 8.176, 10.592], [5.822, 9.598, 8.673], [3.876, 5.477, 12.523], [3.869, 6.849, 14.45], [5.816, 8.182, 14.454], [5.797, 9.575, 12.519], [0.026, 0.028, 16.404], [0.003, 1.424, 18.34], [1.948, 2.751, 18.354], [1.971, 4.096, 16.422], [7.728, 0.035, 20.282], [7.739, 1.393, 22.255], [1.951, 2.758, 22.24], [1.944, 4.123, 20.264], [7.751, 5.435, 16.403], [0.0, 6.875, 18.37], [1.971, 8.228, 18.323], [1.945, 9.594, 16.419], [0.025, 5.46, 20.283], [0.004, 6.822, 22.225], [1.948, 8.249, 22.273], [1.973, 9.621, 20.267], [3.854, 0.034, 16.4], [3.878, 1.399, 18.367], [5.812, 2.73, 18.323], [5.786, 4.074, 16.398], [3.907, 0.039, 20.286], [3.9, 1.368, 22.227], [5.808, 2.735, 22.272], [5.816, 4.101, 20.289], [3.886, 5.457, 16.427], [3.878, 6.846, 18.341], [5.786, 8.221, 18.376], [5.815, 9.585, 16.423], [3.855, 5.479, 20.261], [3.874, 6.792, 22.254], [5.809, 8.241, 22.216], [5.786, 9.615, 20.263], [0.026, 0.028, 24.219], [0.003, 1.424, 26.155], [1.948, 2.751, 26.169], [1.971, 4.096, 24.237], [7.728, 0.035, 28.097], [7.739, 1.393, 30.07], [1.951, 2.758, 30.055], [1.944, 4.123, 28.079], [7.751, 5.435, 24.218], [0.0, 6.875, 26.185], [1.971, 8.228, 26.138], [1.945, 9.594, 24.234], [0.025, 5.46, 28.098], [0.004, 6.822, 30.04], [1.948, 8.249, 30.088], [1.973, 9.621, 28.082], [3.854, 0.034, 24.215], [3.878, 1.399, 26.182], [5.812, 2.73, 26.138], [5.786, 4.074, 24.213], [3.907, 0.039, 28.101], [3.9, 1.368, 30.042], [5.808, 2.735, 30.087], [5.816, 4.101, 28.104], [3.886, 5.457, 24.242], [3.878, 6.846, 26.156], [5.786, 8.221, 26.191], [5.815, 9.585, 24.238], [3.855, 5.479, 28.076], [3.874, 6.792, 30.069], [5.809, 8.241, 30.031], [5.786, 9.615, 28.078]]}, "superlattice_after_relaxing": {"cell_A": [[7.758, 0.0, 0.0], [0.0, 10.972, 0.0], [0.0, 0.0, 31.043]], "symbols": ["Si", "Si", "Si", "Si", "Ge", "Si", "Si", "Si", "Si", "Si", "Si", "Si", "Si", "Si", "Si", "Si", "Si", "Si", "Si", "Ge", "Si", "Ge", "Si", "Si", "Si", "Si", "Si", "Ge", "Si", "Si", "Si", "Ge", "Si", "Si", "Si", "Si", "Ge", "Si", "Si", "Si", "Si", "Si", "Si", "Si", "Si", "Si", "Si", "Si", "Si", "Si", "Si", "Ge", "Si", "Ge", "Si", "Si", "Si", "Si", "Si", "Ge", "Si", "Si", "Si", "Ge", "Ge", "Si", "Si", "Si", "Ge", "Si", "Ge", "Si", "Ge", "Ge", "Si", "Si", "Si", "Ge", "Ge", "Ge", "Ge", "Si", "Si", "Si", "Si", "Si", "Si", "Ge", "Si", "Si", "Si", "Ge", "Si", "Ge", "Ge", "Si", "Ge", "Si", "Si", "Si", "Ge", "Si", "Ge", "Si", "Ge", "Ge", "Si", "Si", "Si", "Ge", "Ge", "Ge", "Ge", "Si", "Si", "Si", "Si", "Si", "Si", "Ge", "Si", "Si", "Si", "Ge", "Si", "Ge", "Ge", "Si"], "positions_A": [[0.022, 0.036, 0.973], [0.01, 1.408, 2.881], [1.942, 2.759, 2.905], [1.943, 4.12, 0.986], [0.032, 0.01, 4.82], [0.011, 1.403, 6.766], [1.919, 2.782, 6.752], [1.935, 4.132, 4.823], [0.021, 5.471, 0.998], [0.01, 6.855, 2.897], [1.942, 8.225, 2.896], [1.94, 9.641, 1.004], [0.004, 5.492, 4.821], [0.011, 6.859, 6.747], [1.944, 8.229, 6.755], [1.961, 9.573, 4.823], [3.858, 11.006, 0.97], [3.867, 1.386, 2.897], [5.815, 2.723, 2.932], [5.816, 4.097, 0.977], [3.85, 10.96, 4.789], [3.868, 1.382, 6.735], [5.839, 2.75, 6.73], [5.823, 4.129, 4.823], [3.858, 5.471, 0.99], [3.87, 6.849, 2.894], [5.818, 8.177, 2.881], [5.819, 9.63, 0.985], [3.876, 5.484, 4.826], [3.869, 6.852, 6.754], [5.815, 8.184, 6.754], [5.797, 9.573, 4.814], [0.025, 0.022, 8.672], [0.011, 1.398, 10.579], [1.942, 2.757, 10.6], [1.94, 4.13, 8.681], [0.03, 0.019, 12.532], [0.008, 1.426, 14.464], [1.924, 2.787, 14.456], [1.935, 4.129, 12.521], [0.028, 5.506, 8.675], [0.012, 6.861, 10.594], [1.94, 8.23, 10.603], [1.937, 9.605, 8.679], [0.003, 5.485, 12.503], [0.007, 6.856, 14.417], [1.949, 8.208, 14.449], [1.962, 9.58, 12.531], [3.855, 10.974, 8.691], [3.867, 1.378, 10.598], [5.816, 2.724, 10.626], [5.819, 4.129, 8.684], [3.852, 10.965, 12.497], [3.871, 1.399, 14.425], [5.834, 2.772, 14.453], [5.823, 4.125, 12.525], [3.851, 5.501, 8.68], [3.869, 6.855, 10.604], [5.82, 8.182, 10.6], [5.822, 9.603, 8.679], [3.877, 5.476, 12.524], [3.873, 6.828, 14.461], [5.811, 8.17, 14.462], [5.796, 9.578, 12.534], [0.03, 0.012, 16.395], [0.002, 1.417, 18.328], [1.946, 2.749, 18.335], [1.968, 4.104, 16.403], [7.726, 0.039, 20.279], [7.738, 1.392, 22.253], [1.95, 2.754, 22.235], [1.944, 4.112, 20.253], [7.758, 5.469, 16.37], [0.001, 6.871, 18.367], [1.97, 8.224, 18.316], [1.94, 9.553, 16.382], [0.025, 5.448, 20.274], [0.005, 6.817, 22.216], [1.948, 8.248, 22.261], [1.974, 9.627, 20.255], [3.85, -0.003, 16.419], [3.878, 1.394, 18.362], [5.813, 2.733, 18.301], [5.79, 4.104, 16.388], [3.909, 0.047, 20.288], [3.9, 1.368, 22.231], [5.808, 2.732, 22.266], [5.815, 4.09, 20.278], [3.879, 5.482, 16.4], [3.877, 6.842, 18.336], [5.786, 8.219, 18.378], [5.819, 9.554, 16.405], [3.855, 5.469, 20.251], [3.873, 6.788, 22.243], [5.809, 8.238, 22.209], [5.784, 9.618, 20.26], [0.026, 0.027, 24.217], [0.002, 1.427, 26.151], [1.947, 2.752, 26.163], [1.971, 4.094, 24.23], [7.729, 0.031, 28.088], [7.741, 1.368, 30.076], [1.945, 2.749, 30.053], [1.944, 4.116, 28.078], [7.751, 5.435, 24.217], [-0.0, 6.868, 26.192], [1.972, 8.22, 26.132], [1.945, 9.59, 24.228], [0.026, 5.457, 28.115], [0.008, 6.818, 30.07], [1.943, 8.268, 30.089], [1.973, 9.62, 28.07], [3.854, 0.031, 24.218], [3.878, 1.4, 26.184], [5.812, 2.733, 26.128], [5.786, 4.073, 24.204], [3.907, 0.04, 28.103], [3.897, 1.352, 30.061], [5.814, 2.71, 30.064], [5.815, 4.096, 28.099], [3.885, 5.453, 24.232], [3.878, 6.836, 26.149], [5.784, 8.214, 26.182], [5.815, 9.581, 24.232], [3.854, 5.477, 28.076], [3.87, 6.813, 30.058], [5.814, 8.251, 30.022], [5.786, 9.613, 28.064]]}, "run_times": ["r²SCAN+rVV10 relaxation of a strained layer in VASP, 2 runs (32 atoms): 615 to 762 s each on 16 vCPUs (AMD EPYC).", "r²SCAN and HSE06 levels of a strained layer in VASP, 2 runs (32 atoms): 854 to 1,553 s each on 16 vCPUs (AMD EPYC).", "r²SCAN levels of a strained layer, without and with spin–orbit coupling, in VASP, 2 runs (32 atoms): 228 to 766 s each on 16 vCPUs (AMD EPYC).", "r²SCAN relaxation of the superlattice in VASP (128 atoms): 804 s on 60 vCPUs (AMD EPYC)."]}